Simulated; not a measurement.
{"subject": "Diffusion of one Sb adatom on V(110)", "series": ["Adatoms on V(110), in which the adatom changes", "Sb adatoms on metals' bcc (110) faces, in which the substrate's metal changes"], "substrate": "The cell has V₆₄ and one adatom, in 10.25 × 10.25 Å at 109°, and is 21.7 Å high. It was cut from the bcc crystal (a = 2.959 Å in PBEsol), with close-packed rows along x, and its lowest 32 atoms are held. The clean slab was relaxed in each semilocal method, also from one random shake, which found nothing lower by over 0.02 eV. No other reconstruction was tried, whatever the real face does.", "method": {"PBEsol": "Plane-wave PAW in the DFT code, with a cutoff of 420 eV (the middle of a smooth one), 3 × 3 k-points centred on Γ, Gaussian smearing of 0.15 eV extrapolated to zero, and a dipole correction. Sites and saddles were run without spin, unless a test of each found a lower magnetic state. Each site and saddle is converged to 0.03 eV/Å on DFT's own forces, and each saddle's DFT curvature along its path is negative or nearly zero, unless a doubt says otherwise. Forces had an SCF tolerance of 1e-6 eV an atom, which is looser than the default. Each energy had the default, and the program's search for lower electronic states. In a magnetic slab that search keeps the order of the slab's moments.", "r²SCAN+rVV10": "Converged in the same way at its own lattice constant (+0.6%), with a cutoff of 450 eV. Its points began at PBEsol's, and it had no search of its own for other sites or paths.", "RPBE": "Converged in the same way at its own lattice constant (+2.1%), with a cutoff of 420 eV. Its points began at PBEsol's, and it had no search of its own for other sites or paths.", "search": "The learned potential PET-OMat-S v1.0.0 and then PET-OMAD-S v1.0.0, corrected to this case's 11 PBEsol points, proposed the structures. From 6 unlike places it found 1 site and traced 2 paths between sites, and 2 exchanges with one surface atom, of which DFT followed the lowest if it came within about 0.6 eV of the hops. Every energy here is DFT's, but which sites a saddle joins, and the stability of each point in other directions, rest on that corrected potential. An exchange that DFT didn't follow can still end far below the adatom's lowest site.", "left_out": "The energies have no zero-point or thermal part, and no spin–orbit coupling. The cell is neutral, and the surface has no defects but those named."}, "known_errors": ["Against 87 measured barriers on flat faces, mostly of metals, r²SCAN+rVV10's median error is 26% (0.08 eV), more often too high than too low, which misses our mark of 20%. Between cases that share an adatom or a substrate and differ by over 0.1 eV, it has the right order in 169 of 186 pairs, with a mean error of 47% of the mean difference. The measurements have errors too, and those of different laboratories sometimes differ severalfold. On the 67 that all three have, the median errors are 25% in r²SCAN+rVV10, 26% in PBEsol and 19% in RPBE.", "Against 26 measured adsorption energies of metal atoms, nearly all on metals, r²SCAN+rVV10's median error is 26% (0.53 eV; always guessing the measured median gives 15%), and it binds too strongly in 21. That misses our mark of 10%.", "A harder search from other starts, begun on another potential, was made for 24 random cases of this sort. It changed none of 31 barriers by over 0.03 eV, and 2 more had a value in only one of the searches. Rearranged structures are only met by chance, and it met one over 0.1 eV below the usual search's lowest in 1 of those cases. In one its lowest site was 1.6 eV (20%) higher.", "In 15 random cases on flat metals, two more layers with a finer k-mesh and more vacuum changed barriers by a mean of 0.01 eV (2% of their mean size) and at most 0.03 eV, and adsorption energies by a mean of 0.04 eV (1% or less of their mean size) and at most 0.14 eV. In 1 case the larger cell gave no barrier. In one more the two cells' lowest sites were unlike structures, 2.8 eV apart.", "In 11 random cases on flat metals, a wider cell changed barriers by a mean of 0.01 eV (3% of their mean size) and at most 0.07 eV, and adsorption energies by a mean of 0.04 eV (1% of their mean size) and at most 0.11 eV. In one more the two cells' lowest sites were unlike structures, 1.1 eV apart."], "meanings": "An adsorption energy is from the clean slab and the free atom, and is negative where the atom binds. A barrier for hopping is the highest saddle on the lowest route that was found from the adatom's lowest site to a copy of it, less that site's energy. A structure counts as rearranged, and not as a site, if an atom of the slab has left its place, or if the adatom lies over 2 Å below where it would touch the slab from above (by covalent radii).", "doubts": ["Some of these results are doubtful; see the notes after them."], "energies_eV": {"barrier for hopping, in the easiest direction": {"PBEsol": 0.144, "r²SCAN+rVV10": 0.211, "RPBE": 0.17}, "adsorption energy": {"PBEsol": -4.711, "r²SCAN+rVV10": -4.397, "RPBE": -3.903}}, "agreement_between_methods": ["The barrier for hopping spans 0.067 eV among these 3 methods, or 38% of their mean size.", "The adsorption energy spans 0.808 eV among these 3 methods, or 19% of their mean size.", "They agree on the sign of each energy that more than one of them gives."], "rates_per_second": {"about": "At 25, 100, 250 and 400 °C, for crossing one copy of that saddle from the site that its barrier counts from, by transition-state theory with no tunnelling or recrossing. Every method takes PBEsol's prefactors, which treat the adatom alone, on a held slab, as a quantum harmonic oscillator. The prefactors haven't been checked against measurements, and an error of 0.1 eV in a barrier changes a rate 49-fold at 25 °C and 5.6-fold at 400 °C.", "hopping, in the easiest direction": {"prefactor": "1.5e12, 1.5e12, 1.5e12, 1.5e12 (from vibrations of 1.5, 2.6 and 4.5 THz at the site, and 2.5 and 4.6 THz across the saddle)", "note": "The barrier is under 3 kT from 400 °C in PBEsol and RPBE. The motion is then no longer by separate hops, and the rate is only a scale.", "PBEsol": "5.7e9, 1.7e10, 6.3e10, 1.3e11", "r²SCAN+rVV10": "4.2e8, 2.2e9, 1.4e10, 4.0e10", "RPBE": "2.1e9, 7.8e9, 3.5e10, 8.2e10", "fastest_over_slowest": "14, 8, 4.4, 3.2"}}, "routes_in_PBEsol": {"barrier for hopping, in the easiest direction": "Routes of this height span the whole plane. On the corrected potential one of them has 1 move, of 2.6 Å, and advances by (0.8, -2.4) Å."}, "sites_and_saddles_in_PBEsol": {"lowest site": {"place": "a long bridge (the lattice's own site)", "nearest_neighbours_A": "2 V at 2.63, 1 V at 2.92, 1 V at 2.93", "height_over_the_clean_slab's_outermost_atom_A": 2.1, "most_displaced_atom_of_the_slab": "V, by 0.09 Å", "adatom's_Bader_charge_e": -0.59, "adatom's_Hirshfeld_moment_muB": 0.0, "change_in_the_work_function_eV": 0.02, "atoms_around_the_adatom_A": "Sb 0.00 0.00 0.00; V -0.91 -1.27 -2.12; V 0.89 1.28 -2.12; V 1.70 -1.20 -2.05; V -1.71 1.21 -2.05; V -0.01 0.01 -4.06; V 3.40 1.19 -2.09; V 0.01 -3.61 -2.09; V -3.42 -1.18 -2.09; V -0.02 3.62 -2.09"}, "saddle of the hop": {"energy_over_the_lowest_site_eV": 0.144, "place": "a short bridge", "nearest_neighbours_A": "2 V at 2.62, 2 V at 3.07", "height_over_the_clean_slab's_outermost_atom_A": 2.09, "most_displaced_atom_of_the_slab": "V, by 0.21 Å", "adatom's_Bader_charge_e": -0.58, "adatom's_Hirshfeld_moment_muB": 0.0, "change_in_the_work_function_eV": 0.01, "adatom's_rough_share_of_the_motion_along_the_path": 0.92, "atoms_around_the_adatom_A": "Sb 0.00 0.00 0.00; V 1.47 -0.02 -2.17; V -1.48 0.03 -2.16; V -0.43 -2.29 -1.99; V 0.42 2.30 -1.99; V 2.16 -2.41 -2.07; V -2.16 2.42 -2.07"}}, "clean_surface": {"work_function_eV": {"PBEsol": 4.88, "r²SCAN+rVV10": 4.93, "RPBE": 4.61}, "top_layer's_d_band_centre_from_the_Fermi_level_eV": {"PBEsol": {"V": 0.76}}, "largest_Hirshfeld_moment_of_an_atom_muB": {"PBEsol": 0.0, "r²SCAN+rVV10": 1.69, "RPBE": 0.61}}, "free_atom": {"moment_muB": {"PBEsol": 3.0, "r²SCAN+rVV10": 3.0, "RPBE": 3.0}}, "notes_on_the_results": {"doubts": ["The clean slab is magnetic in r²SCAN+rVV10 (up to 1.69 μB on an atom) and RPBE (up to 0.61 μB on an atom), but not in PBEsol. That magnetism may be an error of the functional, which its values then carry."]}, "run_times": ["r²SCAN+rVV10 relaxation of a bulk metal in the DFT code (1 atoms): 10 s on 8 vCPUs (AMD EPYC).", "r²SCAN+rVV10 relaxation of a clean slab (64 atoms): 3,314 s on 16 vCPUs (AMD EPYC).", "PBEsol relaxation of a bulk metal in the DFT code (1 atoms): 11 s on 8 vCPUs (AMD EPYC).", "PBEsol relaxation of a clean slab, 2 runs (64 atoms): 143 to 254 s each on 16 vCPUs (AMD EPYC).", "search for sites and paths on the learned potential PET-OMat-S v1.0.0 (65 atoms): 137 s on 8 vCPUs (Intel Xeon).", "PBEsol single points that steer the search in the DFT code, 2 runs (65 atoms): 9 to 15 s each on one H100.", "search for sites and paths on the learned potential PET-OMAD-S v1.0.0, corrected to the DFT points so far, 2 runs (65 atoms): 100 to 207 s each on 8 vCPUs (AMD EPYC, Intel Xeon).", "PBEsol points that settle a minimum, and its search for lower states, in the DFT code (65 atoms): 35 s on one H100.", "PBEsol points that settle a saddle, and its search for lower states, in the DFT code (65 atoms): 56 s on one H100.", "PBEsol single point of a clean slab, with the search for lower states, in the DFT code (64 atoms): 211 s on 16 vCPUs (AMD EPYC).", "PBEsol states of a free atom in the DFT code (1 atoms): 12 s on 8 vCPUs (AMD EPYC).", "PBEsol single points for the adatom's vibrations in the DFT code, 2 runs (65 atoms): 18 to 20 s each on one H100.", "r²SCAN+rVV10 single point of a clean slab, with the search for lower states, in the DFT code (64 atoms): 367 s on 16 vCPUs (AMD EPYC).", "r²SCAN+rVV10 states of a free atom in the DFT code (1 atoms): 40 s on 8 vCPUs (AMD EPYC).", "r²SCAN+rVV10 points that settle a minimum, and its search for lower states, in the DFT code (65 atoms): 45 s on one H100.", "r²SCAN+rVV10 points that settle a saddle, and its search for lower states, in the DFT code (65 atoms): 65 s on one H100.", "RPBE relaxation of a bulk metal in the DFT code (1 atoms): 10 s on 8 vCPUs (AMD EPYC).", "RPBE relaxation of a clean slab, 2 runs (64 atoms): 353 to 383 s each on 16 vCPUs (AMD EPYC).", "RPBE single point of a clean slab, with the search for lower states, in the DFT code (64 atoms): 347 s on 16 vCPUs (AMD EPYC).", "RPBE states of a free atom in the DFT code (1 atoms): 14 s on 8 vCPUs (AMD EPYC).", "RPBE points that settle a minimum, and its search for lower states, in the DFT code (65 atoms): 55 s on one H100.", "RPBE points that settle a saddle, and its search for lower states, in the DFT code (65 atoms): 52 s on one H100."]}